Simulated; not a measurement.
{"formula": "MgCoSiO4", "space_group": "Pnma", "property": "relaxed structure and formation energy", "method": {"name": "r²SCAN+U (U = 2.3 eV on Co)", "program": "dft", "known_error": "On oxides and halides with a U in our tests, it missed measured formation enthalpies by 0.03 eV per atom and volumes by 1% on average. Its competing phases and elements may have used any of our builds. Put on one zero, their energies agreed within 0.13 meV per atom in nine of ten, but about one magnetic run in fifty ended in another state."}, "notes": ["A learned potential took the relaxation's first steps, and DFT finished it. No distortion of lower symmetry was looked for, except any that an order of spins or orbitals brings, so the crystal may be unstable against one.", "The hull is built from a list of measured and predicted phases of these elements, in the same method. Most of those were relaxed by a learned potential and then loosely by DFT, which in a few left the potential's cell as it was.", "The energies of the metals with a U, and of O₂, F₂ and Cl₂, each have a shift that is fitted to measured formation enthalpies.", "A label such as O1 counts that element's sites, in the structure's order.", "The formation energy is relative to hcp Mg, Co's fitted energy, diamond Si and O₂'s fitted energy.", "In our tests on oxides, the gap in r²SCAN with a U missed measured ones by 0.5 eV on average, and was about as often too wide as too narrow.", "r²SCAN+U can choose the wrong magnetic order, or give one to a crystal that really has none."], "caution": "Some of these results are doubtful; see the notes after them.", "values": {"formation_energy_eV_per_atom": -2.606, "energy_above_hull_meV_per_atom": 13, "band_gap_eV": 3.38, "gap_is_direct": true, "least_direct_gap_eV": 3.38, "density_g_per_cm3": 3.97, "volume_Å3_per_atom": 10.47, "magnetic_order": "antiferromagnetic", "kind_of_order_is_decided_in_this_method": true, "net_moment_μB_per_formula_unit": 0.0, "dimensions_of_bonding": 3, "is_polar": false, "nearest_neighbours_Å": {"Si–O": 1.61, "Co–O": 2.06, "Mg–O": 2.06}, "neighbours": {"Mg": "6 O (2 at 2.06, 2 at 2.09 and 2 at 2.13 Å) [MgO₆ octahedron, angles 75 to 105°]", "Co": "6 O at 2.06 to 2.24 Å [CoO₆ octahedron, angles 71 to 111°]", "Si": "4 O (1 at 1.61, 2 at 1.64 and 1 at 1.66 Å) [SiO₄ tetrahedron, angles 101 to 117°]", "O1": "1 Si at 1.66 Å, 2 Mg at 2.06 Å and 1 Co at 2.06 Å", "O2": "1 Si at 1.61 Å, 2 Mg at 2.09 Å and 1 Co at 2.23 Å", "O3": "1 Si at 1.64 Å, 2 Co at 2.07 and 2.24 Å and 1 Mg at 2.13 Å"}, "shortest_distances_of_other_pairs_Å": {"Mg–Si": 2.71, "Co–Si": 2.81, "Mg–Mg": 3.01, "Mg–Co": 3.22, "Si–Si": 3.64, "Co–Co": 3.89}, "lowest_mixture_of_other_formulas": [{"formula": "Co2SiO4", "space_group": "Pnma", "share_of_atoms": 0.5, "formation_energy_eV_per_atom": -2.073}, {"formula": "Mg2SiO4", "space_group": "Pnma", "share_of_atoms": 0.5, "formation_energy_eV_per_atom": -3.164, "structure_is_from": "the Materials Project"}], "energy_above_that_mixture_meV_per_atom": 13}, "structure": {"cell": {"a": 10.2, "b": 6.02, "c": 4.775}, "sites": [["Mg", "4a", 0, 0, 0], ["Co", "4c", 0.2207, 0.25, 0.4885], ["Si", "4c", 0.4054, 0.25, 0.9262], ["O", "4c", 0.0517, 0.25, 0.7264], ["O", "4c", 0.4118, 0.25, 0.2637], ["O", "8d", 0.1631, 0.5334, 0.2769]], "relaxed_in": "r²SCAN+U (U = 2.3 eV on Co)", "before_relaxation": {"source": "a calculated one from the Materials Project", "space_group": "Pnma", "cell": {"a": 10.296, "b": 6.091, "c": 4.816}, "sites": [["Mg", "4a", 0, 0, 0], ["Co", "4c", 0.2249, 0.25, 0.4988], ["Si", "4c", 0.4059, 0.25, 0.927], ["O", "4c", 0.0531, 0.25, 0.7232], ["O", "4c", 0.4093, 0.25, 0.2657], ["O", "8d", 0.1616, 0.5327, 0.2762]]}}, "notes_on_the_results": {"notes": ["Through its 6 O, Mg shares edges with 2 Mg, 2 Co and 2 Si, and corners with 4 Co and 2 Si. Through its 6 O, Co shares edges with 2 Mg and 1 Si, and corners with 4 Mg, 4 Co (Co–O–Co 129°) and 4 Si. Through its 4 O, Si shares edges with 2 Mg and 1 Co, and corners with 2 Mg and 4 Co.", "No other structure of this formula was found to lie lower.", "Occupations of the d shells' natural orbitals, out of 1 for each spin, with U = 2.3 eV on Co: Co, majority 1.00 × 5 and minority 1.00, 0.99, 0.10 × 2, 0.04.", "The electrons with a U may settle in several states, and this is the lowest that a search found in this cell.", "The band gap is direct, at Γ."]}, "run_times": {"relaxation_and_ground_state": ["The learned potential PET-OMat, first guess at the structure, which DFT may not use (28 atoms): 12 s on 4 vCPUs (AMD EPYC).", "r²SCAN+U single point, 11 runs (spin-polarised): from 6 s (28 atoms, 16 k-points, light settings) to 26 s (28 atoms, 120 k-points) on 16 vCPUs (AMD EPYC), summing to 3.0 min.", "r²SCAN+U single point, 13 runs (28 atoms): from 7 s (24 k-points, light settings) to 85 s (120 k-points, spin-polarised) on 4 vCPUs, summing to 4.9 min.", "r²SCAN+U single point (28 atoms, 36 k-points, spin-polarised): 3 s on one H100 GPU.", "r²SCAN+U search for the lowest filling of the orbitals, 2 runs (28 atoms, 12 k-points, spin-polarised, light settings): 18 s to 3.4 min each on 4 vCPUs.", "r²SCAN+U relaxation (28 atoms, 36 k-points, spin-polarised, 5 steps): 57 s on 4 vCPUs (Intel Xeon Platinum 8488C).", "r²SCAN+U single point with band energies, 2 runs (28 atoms, 120 k-points, spin-polarised): 20 s (bands at 4 k-points) and 69 s (bands at 72 k-points) on 16 vCPUs (AMD EPYC).", "Together these used 1.8 vCPU-hours and 3 s of an H100."]}}